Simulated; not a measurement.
{"formula": "BaSr5Ag6", "space_group": "Cmmm", "property": "orbital make-up of the electronic states", "method": {"name": "r²SCAN, with Löwdin's projections of the states", "program": "our DFT code", "known_error": "In our tests on 61 crystals, our DFT code and VASP agreed within 0.05 eV on a centre and 1 point on a share nine times in ten, but another choice of orbitals often changes a share by 10 to 60% of itself, and typically moves a centre by 0.1 eV, or by 0.3 for an early metal's d and 0.7 for a metal's p."}, "notes": ["Our DFT code projects the states on free atoms' orbitals, made orthogonal by Löwdin's method, and our own script averages over energy, so counts and shares are approximate.", "A shell's centre is the mean energy of the middle 80% of its filled states, over all its element's atoms, and its marks are the means around their 10% and 90% points. Its count includes its share of the bonds, so a formally empty shell has one too.", "Energies are from the Fermi level, and states are counted down to −12 eV, or −17 for Ba 5p. A shell may have gaps between its marks, so its centre is a mean and needn't be a level. Weight in a distant band can pull a mark far out, and the centre too.", "Densities of states are of both spins, and are converged to about 5%, except beside narrow peaks and in dips. Those at the Fermi level are averaged over about 0.1 eV, so beside a steep edge they take in its tail.", "The rest of the states lies in shells that aren't named, such as most elements' outer s, or in no orbital, as between the atoms. Most metals' empty p shells aren't projected on, so their neighbours' counts and shares take in part of that weight.", "The empty d shells of Ba and Sr are projected on for the shares, and not for the counts.", "The d shells of Ba and Sr are wide enough to take in part of the neighbours' states, so their weight at the Fermi level can be too high.", "These states are calculated without spin–orbit coupling, which would split Ba 5p."], "values": {"filled_shells": {"Ba 5p": {"electrons_per_atom": 6.0, "centre_eV": -14.2, "lower_mark_eV": -14.2, "upper_mark_eV": -14.2}, "Ag 4d": {"electrons_per_atom": 9.9, "centre_eV": -4.92, "lower_mark_eV": -5.1, "upper_mark_eV": -4.7}}, "states_at_the_fermi_level_per_eV_per_atom": 0.83, "mean_states_per_eV_per_atom_in_ranges_from_the_fermi_level": {"−1.5 to 0 eV": 0.34, "−0.3 to 0 eV": 0.71, "0 to 0.3 eV": 0.83, "0 to 1.5 eV": 0.7}, "shares_at_the_fermi_level_percent": {"Sr 4d": 52, "Ba 5d": 14, "Ag 4d": 2, "the rest": 32}, "states_at_the_fermi_level_per_eV_per_atom_of_its_element": {"Ba 5d": 1.39, "Sr 4d": 1.03, "Ag 4d": 0.035}}, "structure": {"cell": {"a": 5.575, "b": 16.707, "c": 7.814}, "sites": [["Ba", "2a", 0, 0, 0], ["Sr", "2d", 0, 0, 0.5], ["Sr", "4i", 0, 0.3326, 0], ["Sr", "4j", 0, 0.3333, 0.5], ["Ag", "4l", 0, 0.5, 0.2607], ["Ag", "8n", 0, 0.1704, 0.256]], "relaxed_in": "r²SCAN", "starting_structure": "a calculated one from the Alexandria database"}, "ground_state": {"method": "r²SCAN", "program": "our DFT code", "energy_above_hull_meV_per_atom": 59, "magnetic_order": "none"}, "notes_on_the_results": {"notes": ["Within 1.5 eV of the Fermi level the density of states, per eV and atom and averaged over about 0.1 eV, is highest (0.85) at +0.10 eV. Within 1.5 eV of the Fermi level it is lowest (0.16) at −1.45 eV."]}, "run_times": {"this_property": ["Our DFT code, r²SCAN single point with density of states, 2 runs (12 atoms, 245 k-points, 1,521-point k-mesh for the density of states): 59 to 72 s each on 16 vCPUs (AMD EPYC).", "Of these, the runs added for the analysis of the shells (methods run: r²SCAN) used 19 vCPU-minutes.", "Of these, the runs added for the analysis of the Fermi level (methods run: r²SCAN) used 16 vCPU-minutes.", "A calculation may also rest on runs that weren't added for it."]}}